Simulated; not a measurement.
{"formula": "Rb4PdP2Se8", "space_group": "P-1", "property": "orbital make-up of the electronic states", "method": {"name": "r²SCAN+rVV10, with Löwdin's projections of the states", "program": "our DFT code", "known_error": "In our tests on 61 crystals, our DFT code and VASP agreed within 0.05 eV on a centre and 1 point on a share nine times in ten, but another choice of orbitals often changes a share by 10 to 60% of itself, and typically moves a centre by 0.1 eV, or by 0.3 for an early metal's d and 0.7 for a metal's p."}, "notes": ["Our DFT code projects the states on free atoms' orbitals, made orthogonal by Löwdin's method, and our own script averages over energy, so counts and shares are approximate.", "A shell's centre is the mean energy of the middle 80% of its filled states, over all its element's atoms, and its marks are the means around their 10% and 90% points. Its count includes its share of the bonds, so a formally empty shell has one too.", "Energies are from the valence-band top, and states are counted down to −12 eV, or −17 for Rb 4p, P 3p and Se 4p. A shell may have gaps between its marks, so its centre is a mean and needn't be a level. Weight in a distant band can pull a mark far out, and the centre too.", "The shares of the highest filled and the lowest empty state are means over any states that are degenerate with them. Those within 0.3 eV can differ, since a flatter band nearby can outweigh that state.", "The rest of the states lies in shells that aren't named, such as most elements' outer s, or in no orbital, as between the atoms. Most metals' empty p shells aren't projected on, so their neighbours' counts and shares take in part of that weight.", "These states are calculated without spin–orbit coupling, which would split Rb 4p and Se 4p.", "The remaining notes are on the crystal's structure and ground state.", "The gap in r²SCAN+rVV10 is typically 20 to 30% too narrow, by our tests."], "structure": {"cell": {"a": 6.807, "b": 7.224, "c": 9.6, "alpha": 88.86, "beta": 79.33, "gamma": 85.4}, "sites": [["Rb", "2i", 0.2546, 0.7801, 0.5178], ["Rb", "2i", 0.2904, 0.3265, 0.1383], ["Pd", "1a", 0, 0, 0], ["P", "2i", 0.17, 0.2722, 0.737], ["Se", "2i", 0.1422, 0.8142, 0.18], ["Se", "2i", 0.2199, 0.5368, 0.822], ["Se", "2i", 0.2398, 0.2665, 0.5064], ["Se", "2i", 0.3247, 0.0352, 0.8416]], "relaxed_in": "r²SCAN+rVV10", "starting_structure": "a calculated one from the Open Quantum Materials Database"}, "values": {"filled_shells": {"Rb 4p": {"electrons_per_atom": 6.0, "centre_eV": -10.5, "lower_mark_eV": -10.7, "upper_mark_eV": -10.3}, "Pd 4d": {"electrons_per_atom": 9.0, "centre_eV": -2.2, "lower_mark_eV": -4.3, "upper_mark_eV": -0.6}, "P 3p": {"electrons_per_atom": 2.9, "centre_eV": null, "lower_mark_eV": null, "upper_mark_eV": -3.6}, "Se 4p": {"electrons_per_atom": 4.6, "centre_eV": -2.04, "lower_mark_eV": -5.4, "upper_mark_eV": -0.4}}, "shares_within_0.3_eV_of_the_valence_band_top_percent": {"Se 4p": 80, "Pd 4d": 17, "the rest": 2}, "shares_within_0.3_eV_of_the_conduction_band_bottom_percent": {"Se 4p": 56, "Pd 4d": 28, "P 3p": 3, "the rest": 13}, "shares_of_the_highest_filled_state_percent": {"Se 4p": 83, "Pd 4d": 15, "the rest": 2}, "shares_of_the_lowest_empty_state_percent": {"Se 4p": 54, "Pd 4d": 29, "P 3p": 3, "the rest": 15}}, "ground_state": {"method": "r²SCAN+rVV10", "program": "our DFT code", "energy_above_hull_meV_per_atom": 0, "magnetic_order": "none"}, "notes_on_the_results": {"notes": ["Part of P 3p lies far down, among the s bands, which pull its lower mark down to −12.8 eV, and can pull its centre too, which comes out at −6.47 eV, so neither is given as a value.", "The highest energy at which Rb 4p holds most of the states is −10.26 eV, and the next band begins 1.35 eV above that."]}, "run_times": {"this_property": ["Our DFT code, r²SCAN+rVV10 single point with density of states (15 atoms, 48 k-points, 432-point k-mesh for the density of states): 83 s on 16 vCPUs (Intel Xeon)."]}}